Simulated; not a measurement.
{"formula": "BiPtSbO6", "space_group": "P-31c", "property": "effective masses", "method": {"name": "r²SCAN without spin–orbit coupling or phonons, as the bare bands' conductivity masses, averaged over each edge's carriers at 300 K", "program": "The DFT code and BoltzTraP2 26.3.1", "known_error": "We have no test on the edges of a gap that may lie between d levels, whose masses depend strongly on the functional."}, "notes": ["A carrier's mass is the harmonic mean over directions.", "The distance to the next band is the least at one k-point, among the states within 0.1 eV of the edge.", "Spin–orbit coupling on its heavy atoms can change the masses markedly.", "Coordinates of k are in the reciprocal axes of the conventional cell.", "The remaining notes are on the crystal's structure and ground state.", "In our tests on compounds of Rh, Ir, Pd, Pt or Au with oxygen or a halogen, the gap in r²SCAN was typically 30 to 50% narrower than HSE06's, which may itself be too wide.", "With spin–orbit coupling a gap in r²SCAN is usually too narrow, so it needn't be nearer the real one than the gap without."], "structure": {"cell": {"a": 5.282, "c": 9.945}, "sites": [["Bi", "2b", 0, 0, 0], ["Pt", "2c", "1/3", "2/3", 0.25], ["Sb", "2d", "2/3", "1/3", 0.25], ["O", "12i", 0.0019, 0.3643, 0.6407]], "relaxed_in": "r²SCAN", "starting_structure": "a calculated one from the Alexandria database"}, "values": {"electron_mass_mₑ": 0.89, "electron_masses_by_direction_mₑ": {"in the ab plane": 1.1, "along c": 0.65}, "electron_density_of_states_mass_mₑ": 3.0, "effective_density_of_conduction_states_at_300_K_per_cm3": 1.3e+20, "conduction_bottom_at": "M", "distance_to_the_next_conduction_band_eV": 0.43, "hole_mass_mₑ": 1.7, "hole_masses_by_direction_mₑ": {"in the ab plane": 2.5, "along c": 0.99}, "hole_density_of_states_mass_mₑ": 3.0, "effective_density_of_valence_states_at_300_K_per_cm3": 1.3e+20, "valence_top_at": "near k = (0.65, −0.32, 0.26)", "distance_to_the_next_valence_band_eV": 0.23}, "ground_state": {"method": "r²SCAN", "program": "dft", "energy_above_hull_meV_per_atom": 7, "magnetic_order": "none"}, "run_times": {"this_property": ["r²SCAN single point with band energies, 2 runs (18 atoms, 48 k-points): 11 s (bands at 1 k-point) and 20 s (bands at 40 k-points) on 4 vCPUs.", "r²SCAN single point with band energies, 4 runs (18 atoms, 48 k-points): from 13 s (bands at 185 k-points) to 21 s (bands at 253 k-points) on 16 vCPUs (AMD EPYC), summing to 72 s.", "BoltzTraP2, band interpolation and Boltzmann transport (18 atoms, 6 bands, 438 irreducible k-points): 5 s on 4 vCPUs (AMD EPYC).", "Together these used 22 vCPU-minutes."]}}